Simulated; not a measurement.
{"molecule": "Mn(CO)", "what": "The cross section and rate for the ionisation of carbonylmanganese by electrons, with its polarisability, in the gas", "formula": "CMnO", "ligands": {"CO": "carbonyl"}, "about": "Each species is calculated as one molecule in vacuum, in its lowest form found. Molecules are chosen to fill series, and some have never been made.", "note": "Mn(CO) has its CO only loosely held, 4.1 Å from Mn at the nearest, with no true bond.", "series": ["The ions of M(CO), in the gas", "The ions of Mn(CO)ₙ, in the gas"], "method": {"structure": "The lowest form found of the neutral, a sextet, from starts that the learned potential OrbMol-v2 proposed. It was relaxed in ωB97X-D3(BJ), in PySCF.", "cross_section": "The binary-encounter-Bethe (BEB) model of Kim and Rudd (Phys. Rev. A 50, 3954), a formula with no fitted constant, on the binding and kinetic energies of Hartree–Fock orbitals from PySCF 2.15.1. Those are in def2-TZVP. The level with the largest share (99%) of the orbital that ωB97X-D3(BJ)'s ion lacks is moved to ωB97M-V's vertical ionisation energy, as is any that lies above that, and the others keep Hartree–Fock's energies, which are often too deep. The rates depend strongly on those levels, so they're rougher than the peak. It's the total over all the ions that a collision gives, but leaves out excitation followed by autoionisation. Orbitals of like energies are listed together. Atoms beyond Ne have that basis uncontracted, and SBKJC core potentials, after Huo and Kim (Chem. Phys. Lett. 319, 576). Ionisation from those cores is left out.", "on_G₀W₀'s_levels": "The same sum, on ωB97X-D3(BJ)'s orbitals in that basis, with their binding energies from PySCF's G₀W₀ (density-fitted, by analytic continuation), and with no level moved. Each estimates a band of the photoelectron spectrum, without spin–orbit coupling, though beyond about 20 eV a real band often breaks up into satellites. Levels that DFT puts deeper than 40 eV only keep DFT's energies, and are marked so. A level's make-up is Löwdin's, in the free atoms' orbitals. Each spin has levels of its own, which only roughly stand for the ion's multiplets.", "dipole_and_polarisability": "ωB97M-V without its VV10 term, in PySCF, with all electrons in x2c-TZVPPall and diffuse functions. The polarisability is the electronic part alone, from the dipole in small static fields."}, "checks_against_measurements": ["On 1 measured peak cross section of a transition metal's compound, BEB on Hartree–Fock's levels is off by 0.30 Å² (2.0%), but that is too few to judge. BEB on G₀W₀'s levels is off by 9.7%.", "The rates, and the cross sections away from the peak, aren't checked.", "On 23 measured first photoelectron bands of transition metals' compounds (mostly closed shells), G₀W₀ is off by a mean of 0.25 eV (2.6%) and at most 0.7 eV, which passes the limit of 5% that was set beforehand. Their deeper levels aren't checked.", "On 16 measured polarisabilities (of hydrides, halides, three metallocenes and OsO4), ωB97M-V is off by a mean of 0.31 Å³ (3.6%), which passes the limit of 6% that was set beforehand, as do its trends. It had no case like this one, so this counts as unchecked."], "vertical_ionisation_energy_eV": {"ωB97M-V": 7.54, "PBE0-D3(BJ)": 7.1, "r²SCAN-D4": 6.93, "B2GP-PLYP-D3(BJ)": 7.33, "CCSD(T)": 7.38}, "Hartree–Fock_orbitals_[binding_eV,kinetic_eV,electrons]": [[6.1, 7.4, 1, "moved to the ionisation energy"], [7.5, 10.2, 1, "moved to the ionisation energy"], [15.1, 42.7, 2], [17.1, 174.5, 5], [17.5, 54.2, 4], [21.9, 72.3, 2], [41.5, 78.7, 2], [60.4, 92.1, 3], [75.0, 94.7, 3], [99.5, 50.4, 1], [111.7, 51.3, 1], [309.2, 436.3, 2], [562.4, 794.4, 2]], "BEB_cross_section_Å²": {"8 eV": 0.228, "10 eV": 1.22, "12 eV": 2.04, "15 eV": 2.9, "20 eV": 4.1, "30 eV": 5.72, "50 eV": 6.73, "70 eV": 6.82, "100 eV": 6.54, "200 eV": 5.3, "500 eV": 3.28, "1000 eV": 2.05}, "its_peak": {"eV": 64, "Å²": 6.83}, "BEB_rate_coefficient_for_Maxwellian_electrons_m³_per_s": {"kT = 2 eV": {"value": 1.1e-15, "with_the_methods'_highest_and_lowest_ionisation_energies": [1.1e-15, 1.5e-15]}, "kT = 3 eV": {"value": 5.2e-15, "with_the_methods'_highest_and_lowest_ionisation_energies": [5.2e-15, 6.4e-15]}, "kT = 5 eV": {"value": 2e-14, "with_the_methods'_highest_and_lowest_ionisation_energies": [2e-14, 2.3e-14]}, "kT = 10 eV": {"value": 6.9e-14, "with_the_methods'_highest_and_lowest_ionisation_energies": [6.9e-14, 7.5e-14]}}, "on_G₀W₀'s_levels": {"G₀W₀_levels_[binding_eV,kinetic_eV,electrons,make-up]": [[7.0, 9.4, 1, "100% Mn 4s"], [8.2, 11.2, 1, "100% Mn 4s"], [13.6, 174.7, 5, "99% Mn 3d"], [14.1, 44.1, 2, "53% C 2s, 33% C 2p"], [17.0, 55.6, 4, "72% O 2p, 26% C 2p"], [19.9, 73.2, 2, "65% O 2p, 21% O 2s"], [35.7, 79.9, 2, "59% O 2s"], [55.7, 92.3, 3, "100% Mn 3p", "DFT's"], [62.5, 94.3, 3, "100% Mn 3p", "DFT's"], [88.7, 50.3, 1, "100% Mn 3s", "DFT's"], [94.9, 51.1, 1, "100% Mn 3s", "DFT's"], [282.7, 435.4, 2, "100% C 1s", "DFT's"], [525.8, 793.7, 2, "100% O 1s", "DFT's"]], "BEB_cross_section_Å²": {"8 eV": 0.281, "10 eV": 1.17, "12 eV": 1.94, "15 eV": 2.86, "20 eV": 4.28, "30 eV": 6.08, "50 eV": 7.25, "70 eV": 7.41, "100 eV": 7.16, "200 eV": 5.86, "500 eV": 3.65, "1000 eV": 2.29}, "its_peak": {"eV": 68, "Å²": 7.41}, "BEB_rate_coefficient_for_Maxwellian_electrons_m³_per_s": {"kT = 2 eV": 1.1e-15, "kT = 3 eV": 5.2e-15, "kT = 5 eV": 2e-14, "kT = 10 eV": 7.2e-14}, "agreement": "Its first level, at 7.04 eV, is 7% below ωB97M-V's vertical ionisation energy. Its peak is 8% above that on Hartree–Fock's levels, and its rate at kT = 3 eV is within 1% of theirs."}, "in_ωB97M-V": {"dipole_moment_D": 0.11, "mean_polarisability_Å³": 11.7}, "atoms_in_ωB97X-D3(BJ)_Å": "Mn 0.000 0.000 0.000; C -3.016 3.469 0.054; O -2.278 3.310 -0.781", "run_times": ["ωB97X-D3(BJ) relaxations of a neutral species, with its vibrations, and its single points in four functionals and with spin–orbit coupling, and its ions at that structure, its Hartree–Fock orbitals and its dipole in small fields, in PySCF (3 atoms): 385 s on 4 vCPUs (AMD EPYC).", "ωB97X-D3(BJ) single points of a neutral and its cation, with the neutral's Hartree–Fock orbitals and G0W0 levels, in PySCF (3 atoms): 34 s on 4 vCPUs (AMD EPYC)."]}